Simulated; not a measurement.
{"formula": "SrCoGe2", "space_group": "Cmcm", "property": "electric field gradients and quadrupole couplings", "method": {"name": "r²SCAN", "program": "dft", "known_error": "In our tests on 74 crystals, none a known magnet or with a U, 83 quadrupole couplings lay typically 10% from the measured ones, but small ones can be far off, and in four salts with nearly degenerate d orbitals Fe's Mössbauer splittings were mostly 1.6 to 3 times too large."}, "notes": ["The gradients are for atoms at rest. Vzz is the tensor's principal value of largest size. A coupling is the size of eQVzz/h, for the isotope's tabulated quadrupole moment Q (Stone, IAEA, INDC(NDS)-0833, 2021). A site's number counts its element's sites in the structure's order.", "The gradients are those of the magnetic state, whose order, uneven filling of the orbitals or slight distortion can give a site a gradient or an asymmetry that the structure's symmetry forbids. Where it makes a site's atoms differ, the largest is given. An NQR line leaves out the hyperfine field of that order, which would split it.", "The remaining notes are on the crystal's structure and ground state.", "r²SCAN puts the magnetic metals Cr, Fe and Co too low in energy beside many of their compounds, so one that has been made can seem unstable, most of all where that element is among its competing phases."], "caution": "Some of these results are doubtful; see the notes after them.", "structure": {"cell": {"a": 4.455, "b": 16.88, "c": 4.193}, "sites": [["Sr", "4c", 0, 0.1062, 0.25], ["Co", "4c", 0, 0.316, 0.25], ["Ge", "4c", 0, 0.454, 0.25], ["Ge", "4c", 0, 0.75, 0.25]], "relaxed_in": "r²SCAN", "starting_structure": "a calculated one from the Alexandria database"}, "values": {"sites": {"Sr": {"Vzz_1e21_V_per_m2": 1.77, "asymmetry": 0.48, "isotope": "87Sr", "quadrupole_coupling_size_MHz": 13.0, "highest_NQR_line_MHz": 2.13}, "Co": {"Vzz_1e21_V_per_m2": 1.44, "asymmetry": 0.15, "Vzz_axis": "towards a neighbouring Ge", "isotope": "59Co", "quadrupole_coupling_size_MHz": 14.6, "highest_NQR_line_MHz": 3.13}, "Ge1": {"Vzz_1e21_V_per_m2": 8.97, "asymmetry": 0.1, "isotope": "73Ge", "quadrupole_coupling_size_MHz": 42.5, "highest_NQR_line_MHz": 7.08}, "Ge2": {"Vzz_1e21_V_per_m2": 6.24, "asymmetry": 0.75, "isotope": "73Ge", "quadrupole_coupling_size_MHz": 29.6, "highest_NQR_line_MHz": 4.7}}}, "ground_state": {"method": "r²SCAN", "program": "dft", "energy_above_hull_meV_per_atom": 61, "magnetic_order": "antiferromagnetic"}, "notes_on_the_results": {"notes": ["By Löwdin's projections, Co's d orbitals hold 7.97 electrons, and dxy + dx²−y² − (dxz + dyz)/2 − dz² is +0.04, with z along the axis of Vzz. These counts move charge from anions to cations, so they compare only between sites with like neighbours, and to about 0.03 electron. A positive imbalance makes Vzz more positive, but uneven p orbitals, which aren't counted, often outweigh it.", "At Sr, Ge1 and Ge2, a coarser mesh of k-points may change the gradient by up to a quarter, or by 0.04 × 10²¹ V/m² where it is small.", "The remaining notes are on the crystal's structure and ground state.", "Only some starts reach its moments, and DFT often gives such a metal moments that the real one lacks, so this one's may not be real.", "In its magnetic order, a distortion strains the crystal by up to 0.3% and shifts atoms by up to 0.04 Å, which is averaged out in the structure that is given."]}, "run_times": {"this_property": ["r²SCAN single point with electric field gradients, 2 runs (16 atoms, spin-polarised): 81 s (294 k-points) and 2.0 min (576 k-points) on 16 vCPUs (AMD EPYC).", "r²SCAN single point (16 atoms, 288 k-points, spin-polarised): 91 s on 16 vCPUs (AMD EPYC).", "Together these used 78 vCPU-minutes."]}}